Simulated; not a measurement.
{"formula": "Mg2SnF6", "space_group": "P-31m", "property": "orbital make-up of the electronic states", "method": {"name": "r²SCAN, with Löwdin's projections of the states", "program": "our DFT code", "known_error": "In our tests on 61 crystals, our DFT code and VASP agreed within 0.05 eV on a centre and 1 point on a share nine times in ten, but another choice of orbitals often changes a share by 10 to 60% of itself, and typically moves a centre by 0.1 eV, or by 0.3 for an early metal's d and 0.7 for a metal's p."}, "notes": ["Our DFT code projects the states on free atoms' orbitals, made orthogonal by Löwdin's method, and our own script averages over energy, so counts and shares are approximate.", "A shell's centre is the mean energy of the middle 80% of its filled states, over all its element's atoms, and its marks are the means around their 10% and 90% points. Its count includes its share of the bonds, so a formally empty shell has one too.", "What a shell has below the lowest energy that is counted, as in the 2s bands of N, O and F, is left out, so its count can be short.", "Energies are from the valence-band top, and states are counted down to −12 eV, or −17 for Sn 5s. A shell may have gaps between its marks, so its centre is a mean and needn't be a level. Weight in a distant band can pull a mark far out, and the centre too.", "The shares of the highest filled and the lowest empty state are means over any states that are degenerate with them. Those within 0.3 eV can differ, since a flatter band nearby can outweigh that state.", "The rest of the states lies in shells that aren't named, such as most elements' outer s, or in no orbital, as between the atoms. Most metals' empty p shells aren't projected on, so their neighbours' counts and shares take in part of that weight.", "These states are calculated without spin–orbit coupling, which would split Sn 5p.", "The remaining notes are on the crystal's structure and ground state.", "The gap of a halide in r²SCAN is typically 25 to 35% too narrow, by our tests."], "structure": {"cell": {"a": 5.255, "c": 5.095}, "sites": [["Mg", "2c", "1/3", "2/3", 0], ["Sn", "1b", 0, 0, 0.5], ["F", "6k", 0.3669, 0, 0.2109]], "relaxed_in": "r²SCAN", "starting_structure": "a calculated one from the Alexandria database"}, "values": {"filled_shells": {"Sn 5s": {"electrons_per_atom": 1.9, "centre_eV": -3.03, "lower_mark_eV": -6.7, "upper_mark_eV": -0.2}, "Sn 5p": {"electrons_per_atom": 0.6, "centre_eV": -4.66, "lower_mark_eV": -5.5, "upper_mark_eV": -3.7}, "F 2p": {"electrons_per_atom": 5.8, "centre_eV": -3.96, "lower_mark_eV": -5.4, "upper_mark_eV": -3.0}}, "shares_within_0.3_eV_of_the_valence_band_top_percent": {"Sn 5s": 51, "F 2p": 46, "the rest": 3}, "shares_within_0.3_eV_of_the_conduction_band_bottom_percent": {"Sn 5p": 74, "F 2p": 8, "the rest": 18}, "shares_of_the_highest_filled_state_percent": {"Sn 5s": 51, "F 2p": 47, "the rest": 2}, "shares_of_the_lowest_empty_state_percent": {"Sn 5p": 67, "F 2p": 6, "the rest": 26}}, "ground_state": {"method": "r²SCAN", "program": "our DFT code", "energy_above_hull_meV_per_atom": 64, "magnetic_order": "none"}, "run_times": {"this_property": ["Our DFT code, r²SCAN single point with density of states (9 atoms, 180 k-points, 1,584-point k-mesh for the density of states): 8 s on 16 vCPUs (AMD EPYC)."]}}